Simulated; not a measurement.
{"formula": "V4Pd", "space_group": "Fmmm", "property": "relaxed structure and formation energy", "method": {"name": "r²SCAN", "program": "dft", "known_error": "On alloys and other crystals with few anions or none in our tests, it missed measured formation enthalpies by 0.05 eV per atom and volumes by 1.5% on average. Its competing phases and elements may have used any of our builds. Put on one zero, their energies agreed within 0.13 meV per atom in nine of ten, but about one magnetic run in fifty ended in another state."}, "notes": ["A learned potential took the relaxation's first steps, and DFT finished it. No distortion of lower symmetry was looked for, except any that an order of spins or orbitals brings, so the crystal may be unstable against one.", "The hull is built from a list of measured and predicted phases of these elements, in the same method. Most of those were relaxed by a learned potential and then loosely by DFT, which in a few left the potential's cell as it was.", "In our tests the cohesive energies of 22 transition metals missed by 0.4 eV per atom on average, and a compound carries its elements' errors in proportion.", "The states at the Fermi level are averaged over about 0.1 eV.", "A label such as V1 counts that element's sites, in the structure's order.", "The formation energy is relative to bcc V and fcc Pd (ferromagnetic in r²SCAN, unlike the real metal; the moments lower that metal by about 10 meV per Pd atom).", "Our list of phases has no other structure of this formula, so none was compared.", "This is the lowest state found from nine collinear starts."], "structure": {"cell": {"a": 3.097, "b": 4.281, "c": 20.458}, "sites": [["V", "8i", 0, 0, 0.2001], ["V", "8i", 0, 0, 0.3956], ["Pd", "4a", 0, 0, 0]], "relaxed_in": "r²SCAN", "before_relaxation": {"source": "a guess, made by putting other elements into another crystal's structure, and relaxing or resizing it with learned potentials", "space_group": "Fmmm", "cell": {"a": 3.101, "b": 4.276, "c": 20.482}, "sites": [["V", "8i", 0, 0, 0.2], ["V", "8i", 0, 0, 0.3956], ["Pd", "4a", 0, 0, 0]]}}, "values": {"formation_energy_eV_per_atom": -0.093, "energy_above_hull_meV_per_atom": 48, "cohesive_energy_eV_per_atom": 4.65, "band_gap_eV": 0.0, "states_at_fermi_level_per_eV_per_atom": 1.11, "unenhanced_sommerfeld_coefficient_mJ_per_K2_per_mol_of_atoms": 2.61, "density_g_per_cm3": 7.6, "volume_Å3_per_atom": 13.56, "magnetic_order": "none", "dimensions_of_bonding": 3, "is_polar": false, "nearest_neighbours_Å": {"V–V": 2.5, "V–Pd": 2.64}, "neighbours": {"V1": "14 V at 2.50 to 3.10 Å", "V2": "10 V at 2.50 to 3.10 Å and 4 Pd (2 at 2.64 and 2 at 3.02 Å)", "Pd": "8 V (4 at 2.64 and 4 at 3.02 Å) and 6 Pd (4 at 2.64 and 2 at 3.10 Å)"}, "lowest_mixture_of_other_formulas": [{"formula": "V5Pd", "space_group": "C2/m", "share_of_atoms": 0.857, "formation_energy_eV_per_atom": -0.126, "structure_is_by_analogy": true}, {"formula": "V3Pd2", "space_group": "I4/mmm", "share_of_atoms": 0.143, "formation_energy_eV_per_atom": -0.228, "structure_is_from": "OQMD"}], "energy_above_that_mixture_meV_per_atom": 48}, "notes_on_the_results": {"notes": ["The relaxed crystal is itself among the listed phases, one built by analogy with a form of Nb₄Pd."]}, "run_times": {"relaxation_and_ground_state": ["The learned potential PET-OMat, first guess at the structure, which DFT may not use (5 atoms): 11 s on 4 vCPUs (AMD EPYC).", "r²SCAN single point, 14 runs: from 8 s (5 atoms, 495 k-points, light settings) to 71 s (10 atoms, 320 k-points, spin-polarised, light settings) on 4 vCPUs (Intel Xeon), summing to 5.5 min.", "r²SCAN single point, 2 runs (10 atoms, spin-polarised): 26 s (240 k-points, light settings) and 68 s (800 k-points) on 16 vCPUs (Intel Xeon).", "r²SCAN relaxation (5 atoms, 567 k-points, 7 steps): 36 s on 4 vCPUs (Intel Xeon).", "r²SCAN single point with band energies (5 atoms, 675 k-points, bands at 530 k-points): 42 s on 4 vCPUs (Intel Xeon).", "Together these used 53 vCPU-minutes."]}}